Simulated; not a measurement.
{"formula": "C10H12CdN4O4", "space_group": "P-1", "property": "band gap", "method": {"name": "HSE06, without phonons or spin–orbit coupling, but for the values that name the coupling", "program": "dft"}, "notes": ["Coordinates of k are in the reciprocal axes of the conventional cell."], "structure": {"cell": {"a": 5.011, "b": 6.731, "c": 10.36, "alpha": 74.21, "beta": 84.81, "gamma": 68.72}, "sites": [["Cd", "1a", 0, 0, 0], ["C", "2i", 0.0427, 0.0159, 0.4304], ["C", "2i", 0.0324, 0.0615, 0.669], ["C", "2i", 0.2157, 0.133, 0.3636], ["C", "2i", 0.3647, 0.319, 0.9058], ["C", "2i", 0.456, 0.4723, 0.7907], ["O", "2i", 0.133, 0.2934, 0.8931], ["O", "2i", 0.4786, 0.7725, 0.9891], ["N", "2i", 0.0842, 0.0047, 0.2141], ["N", "2i", 0.2334, 0.1225, 0.2355], ["H", "2i", 0.1632, 0.1607, 0.6626], ["H", "2i", 0.3289, 0.6403, 0.7959], ["H", "2i", 0.3246, 0.2211, 0.3983], ["H", "2i", 0.3483, 0.1813, 0.1542], ["H", "2i", 0.3183, 0.5534, 0.2013], ["H", "2i", 0.5922, 0.5469, 0.3049]], "relaxed_in": "r²SCAN+rVV10", "starting_structure": "a measured one from the Crystallography Open Database"}, "values": {"band_gap_eV": 4.93, "gap_type": "direct", "valence_top_at": "Γ", "conduction_bottom_at": "Γ", "least_direct_gap_eV": 4.93, "band_gap_with_spin_orbit_eV": 4.93}, "ground_state": {"method": "r²SCAN+rVV10", "program": "dft", "energy_above_hull_meV_per_atom": 179, "band_gap_eV": 4.12, "magnetic_order": "none"}, "notes_on_the_results": {"notes": ["The valence bands are as high at the zone-boundary point k = (0, 0.5, 0), to within 0.01 eV.", "Spin–orbit coupling doesn't change the gap in r²SCAN on this structure, and so is taken not to change HSE06's.", "The remaining notes are on the crystal's structure and ground state.", "Its volume ends 7% smaller and its cell's b ends 7% shorter than in the measured structure from which it began. The calculation leaves out thermal and zero-point expansion."], "on_the_method": {"known_error": "In our tests on crystals other than halides to which it gave 4 to 6 eV, HSE06 missed 14 measured band gaps by 0.4 eV on average, nearly always too narrow, and 28 edges of absorption by as much, either way."}}, "run_times": {"this_property": ["HSE06 single point with band energies (31 atoms, 24 k-points, bands at 4 k-points): 21 s on 16 vCPUs (AMD EPYC).", "r²SCAN single point (31 atoms, 30 k-points): 12 s on 4 vCPUs (AMD EPYC).", "r²SCAN single point (31 atoms, 144 k-points): 13 s on 16 vCPUs (AMD EPYC).", "r²SCAN single point with band energies, 2 runs (31 atoms, 30 k-points): 7 s (bands at 29 k-points) and 16 s (bands at 129 k-points) on 16 vCPUs (AMD EPYC).", "r²SCAN+SOC single point with band energies (31 atoms, 30 k-points, with a search for the band edges over many further k-points): 19 s on 16 vCPUs (AMD EPYC).", "Together these used 21 vCPU-minutes.", "Of these, the runs added for a study of the band edges with spin–orbit coupling (methods run: r²SCAN, r²SCAN+SOC) used 15 vCPU-minutes.", "A calculation may also rest on runs that weren't added for it."]}}